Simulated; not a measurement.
{"formula": "C12H32CuLi2O18", "space_group": "P1", "property": "magnetic ground state among collinear orders", "method": {"name": "r²SCAN+rVV10", "program": "dft", "known_error": "On insulators without a U in our tests, it told rightly whether a magnet has a net moment or is an antiferromagnet in 124 of 135, missed measured ordered moments by 0.4 μB on average, and gave an order to 9 of 22 that really have none. Its competing phases and elements may have used any of our builds. Put on one zero, their energies agreed within 0.13 meV per atom in nine of ten, but about one magnetic run in fifty ended in another state."}, "notes": ["The moments are spins alone, and a site's is that within a sphere whose radius is about 0.4 of its atom's shortest bond.", "A label such as O7 counts that element's sites, in the structure's order.", "r²SCAN binds monovalent Cu in oxides too weakly against divalent Cu and the metal, by about 0.1 eV for each Cu atom in our test against measurement. So it makes Cu₂O unstable against CuO and Cu, though the real one is stable.", "Without a U, the gap in r²SCAN+rVV10 of a compound with moments on an open d shell can be several times too narrow."], "caution": "Some of these results are doubtful; see the notes after them.", "values": {"magnetic_order": "ferromagnetic", "kind_of_order_is_decided_in_this_method": false, "net_moment_μB_per_formula_unit": 1.0, "magnetisation_T": 0.023, "site_moments_μB": {"Cu": 0.65, "O7": 0.06, "O11": 0.06, "O14": 0.06, "O18": 0.06}, "list_of_orders": [{"order": "spins opposed in none of the Cu–Cu pairs at 7.59 Å, all at 8.68 Å and all at 9.48 Å", "energy_meV_per_magnetic_atom": -0.2}, {"order": "spins opposed in none of the Cu–Cu pairs at 7.59 Å, all at 8.68 Å and none at 9.48 Å", "energy_meV_per_magnetic_atom": -0.2}, {"order": "spins opposed in all of the Cu–Cu pairs at 7.59 Å, all at 8.68 Å and none at 9.48 Å", "energy_meV_per_magnetic_atom": -0.1}, {"order": "spins opposed in all of the Cu–Cu pairs at 7.59 Å, all at 8.68 Å and all at 9.48 Å", "energy_meV_per_magnetic_atom": -0.1}, {"order": "parallel spins", "energy_meV_per_magnetic_atom": 0}]}, "structure": {"cell": {"a": 7.592, "b": 8.759, "c": 9.479, "alpha": 66.64, "beta": 85.88, "gamma": 63.63}, "sites": [["Li", "1a", 0.0021, -0.0008, -0.0043], ["Li", "1a", 0.2893, 0.153, 0.2692], ["Cu", "1a", 0.6446, 0.075, 0.1354], ["H", "1a", 0.1354, 0.7291, 0.3239], ["H", "1a", 0.0842, 0.2616, 0.4504], ["H", "1a", 0.1653, 0.0741, 0.7646], ["H", "1a", 0.1574, 0.4436, 0.9263], ["H", "1a", 0.1439, 0.6624, 0.6637], ["H", "1a", 0.2217, 0.7618, 0.7642], ["H", "1a", 0.2875, 0.1517, 0.5517], ["H", "1a", 0.2623, 0.5803, 0.0695], ["H", "1a", 0.3445, 0.9214, 0.144], ["H", "1a", 0.3543, 0.8282, 0.0298], ["H", "1a", 0.377, 0.2054, 0.7702], ["H", "1a", 0.3966, 0.3766, 0.4547], ["H", "1a", 0.478, 0.3235, 0.3122], ["H", "1a", 0.5134, 0.0074, 0.7796], ["H", "1a", 0.517, 0.6937, 0.4181], ["H", "1a", 0.6064, 0.7225, 0.8918], ["H", "1a", 0.6505, 0.8276, 0.5441], ["H", "1a", 0.6405, 0.4554, 0.1156], ["H", "1a", 0.6618, 0.3094, 0.7326], ["H", "1a", 0.6551, 0.689, 0.1592], ["H", "1a", 0.6975, 0.423, 0.3749], ["H", "1a", 0.7136, 0.1423, 0.5186], ["H", "1a", 0.7908, 0.446, 0.8632], ["H", "1a", 0.8013, 0.8424, 0.9417], ["H", "1a", 0.8092, 0.8891, 0.7589], ["H", "1a", 0.8638, 0.4436, 0.6045], ["H", "1a", 0.8866, 0.9677, 0.5071], ["H", "1a", 0.9473, 0.5522, 0.6898], ["H", "1a", 0.9413, 0.328, 0.2267], ["H", "1a", 0.9518, 0.2262, 0.121], ["H", "1a", 0.993, 0.0639, 0.6917], ["H", "1a", 1.0335, 0.5761, 0.1936], ["C", "1a", 0.2559, 0.636, 0.7479], ["C", "1a", 0.2865, 0.4692, 0.8998], ["C", "1a", 0.3753, 0.4671, 0.0412], ["C", "1a", 0.5555, 0.5049, 0.0044], ["C", "1a", 0.5672, 0.3929, 0.7938], ["C", "1a", 0.6131, 0.7563, 0.3571], ["C", "1a", 0.6899, 0.3872, 0.9194], ["C", "1a", 0.7424, 0.7493, 0.4788], ["C", "1a", 0.7439, 0.6435, 0.2673], ["C", "1a", 0.9036, 0.5556, 0.5808], ["C", "1a", 0.9189, 0.6886, 0.2218], ["C", "1a", 1.0108, 0.6971, 0.3561], ["O", "1a", 0.0297, 0.2657, 0.1658], ["O", "1a", 0.0372, 0.0731, 0.7806], ["O", "1a", 0.07, 0.5297, 0.4927], ["O", "1a", 0.2165, 0.1613, 0.4642], ["O", "1a", 0.2654, 0.891, 0.0909], ["O", "1a", 0.3839, 0.115, 0.7314], ["O", "1a", 0.4334, 0.2935, 0.167], ["O", "1a", 0.4358, 0.317, 0.8661], ["O", "1a", 0.444, 0.5764, 0.6881], ["O", "1a", 0.4909, 0.6995, 0.9204], ["O", "1a", 0.4988, 0.9414, 0.2532], ["O", "1a", 0.5123, 0.3468, 0.4012], ["O", "1a", 0.762, 0.8254, 0.8521], ["O", "1a", 0.7977, 0.2028, 0.0253], ["O", "1a", 0.8138, 0.4465, 0.3531], ["O", "1a", 0.84, 0.0333, 0.5748], ["O", "1a", 0.864, 0.8384, 0.3975], ["O", "1a", 0.8536, 0.8617, 0.0954]], "relaxed_in": "r²SCAN+rVV10", "starting_structure": "a measured one from the Crystallography Open Database"}, "ground_state": {"method": "r²SCAN+rVV10", "program": "dft", "energy_above_hull_meV_per_atom": 178}, "notes_on_the_results": {"notes": ["By their coarse meshes of k-points, the list's energies can be several meV off.", "Its volume ends 7% smaller than in the measured structure from which it began. The calculation leaves out thermal and zero-point expansion.", "The magnetic order is undecided, since the lowest states are too close to rank with confidence. One of them has opposed spins and no net moment, and the values are for another. The spins lie 7.6 Å or more apart and hardly couple, so they would be paramagnetic at all but the lowest temperatures.", "No state is clearly lower than this one, of those found from nine collinear starts. The list's distances and energies, per Cu, are from rougher runs with fewer k-points, on the structure relaxed from parallel spins. With the full k-points, and relaxed only where that promised a gain, the best other state lies 0.2 meV per Cu lower. That is so slight that parallel spins are shown by convention. The gap depends on the order: in r²SCAN+rVV10 and on the same k-points, another state, with opposed spins and no net moment, has a gap that is 0.07 eV wider. The list leaves out further states, from 0.0 up."]}}